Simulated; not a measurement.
{"property": "capture of carriers at a defect's level", "host": "wurtzite GaN", "formula": "GaN", "space_group": "P6_3mc", "defect": "a vacancy of Ga", "symbol": "v_Ga", "level": "(+1/0)", "series": ["Capture at the levels of v_Ga in wurtzite GaN", "Capture at the (+1/0) level of v_Ga in wurtzite GaN, alone and with a neighbouring defect", "Capture at the (+1/0) level of defects on a site of Ga in wurtzite GaN", "Capture at the (+1/0) level of a vacancy on a cation's site, in several hosts"], "method": "Every value is calculated by DFT, and not measured, in our plane-wave PAW DFT code. Each is under its method's name: the screened hybrid HSE06; DD-r²SCAN, which is r²SCAN with a share of 1/ε∞ = 0.184 of unscreened exact exchange; the middle-range hybrid HISS; or plain r²SCAN, whose gap is too narrow. The cell has 156 sites, on r²SCAN's lattice, with one mean-value k-point and smooth cutoffs centred on 480 eV (HSE06 and HISS) and 510 eV (DD-r²SCAN and r²SCAN). Each charge's start came from a search of many sites, shapes and spins in r²SCAN and HSE06, on an earlier build. HSE06 relaxed those starts. To find two states that a downhill path joins, one charge's structure is then given the other charge and relaxed. Each method relaxed both states at those spins, and followed each along the line through the minima, with closed shells kept unpolarised. Lower electronic states were searched for at both minima's structures, and not at the other points. The points take a looser SCF tolerance than the default, which moved a test's energy by under 0.2 meV. Where the carrier leaves its orbital on the defect, the difference of the two curves is extended as a straight line. Levels have Kumagai and Oba's correction (Phys. Rev. B 89, 195205), and count from that method's own band edges. The ions beyond the cell are added, as a second vibration that a point charge displaces, to the relaxation energies, Huang–Rhys factors, light, barriers and cross-sections. Cross-sections follow Alkauskas, Yan and Van de Walle (Phys. Rev. B 90, 075202), on each method's anharmonic curves. All take HSE06's electron–phonon coupling with the bands within 26 meV of the edge, uncorrected for the cell's charge, and a point charge's Sommerfeld factor at HSE06's harmonic mean mass. That analysis is by our own code. There is no spin–orbit coupling, dispersion term, vibrational entropy or narrowing of the gap by vibrations.", "lab_check": {"result": "This kind missed most of the marks that were set before it was compared with measurements. Only its levels passed. The figures are HSE06's, mostly for Si, Ge and GaN, and no gate oxide or silicon nitride was checked.", "levels": "Passed in HSE06 and DD-r²SCAN, and missed in the other two. 55 of 57 were found, and missed by 0.13 eV on average (10% of the gap), and by up to 0.67. DD-r²SCAN's missed by 0.13, HISS's by 0.18 and r²SCAN's by 0.28. Differences within a host missed by 0.14 eV, which is 90% of their mean size, though those over 0.2 eV had the right sign in 93% of pairs. The only three in oxides (Ga₂O₃ and ZnO) were all about 0.4 eV too shallow (34 to 71% of their depth). HSE06's gaps of GaN and AlN are 8% too narrow, and the other hybrids' 5 to 16% too wide. Oxides' gaps may be further off.", "relaxation_energies": "Missed. 20 were too large by 0.17 eV on average (53% of the measured mean), as an offset and not a factor, and the other hybrids' were larger still. In GaN about 0.07 eV of that comes from how the measured ones are defined. Changes within a host were good to 28%, and those over 0.1 eV had the right sign in 96% of pairs. Ten phonon energies were 37% too low, largely as they leave out the ions beyond the cell.", "light": "Missed. All 16 energies were too low, by 0.45 eV on average (17%; DD-r²SCAN's missed by 12% and HISS's by 11%) and by up to 1.3 in ZnO, though changes over 0.2 eV within a host all had the right sign. Ten widths in GaN were within 11% on average, but their order was unreliable.", "cross_sections": "Missed badly. 30 of 44 got a value. The 16 that release under three times their relaxation energy were off by a median factor of 10, and by up to 10⁵. The other 14 were off by a median factor of about 6,000, and by up to 10¹⁰ or more, nearly all too low, as were all 7 at attractive centres.", "barriers": "Missed. The cross-sections' own had a value for only 11, which missed by 0.02 eV on average, or as much as their size. Of the 16 classical barriers on the curves, 8 were under 0.1 eV, and the rest were 0.12 to 2.3 eV. So a high barrier or a small cross-section here doesn't show that the real capture is slow."}, "known_error": "A random sample, of 69 levels of 25 defects, was repeated in HSE06 in a cell about twice as large, at one k-point. In gaps over 2 eV the levels moved by 0.3% of the gap on average, the relaxation energies by 1.5% of their mean and the barriers by 5% of theirs. In narrower gaps those were 1.3%, 7% and 27%, the last mostly in a few cases. Cross-sections typically moved under twofold, but at worst by over 10⁵ (in Ge). By the later, fuller set of those repeats, about one in nine distances between the minima, and one in seven Huang–Rhys factors, moved by 10% or more. Searching 26 crossings in all coordinates changed their barriers by about 20% of their mean, and lowered 5 by over 0.1 eV. In a small cell, VASP's HSE06 repeated 172 sums of the two relaxation energies to 0.3% of their mean in the wider gaps, and to 0.5% in the narrower. In one more it ended in another electronic state, and was 55% higher. A barrier that rests on an extended curve is rough. Searching 61 defects again, with three times the random moves, found a lower state at 7 of their 183 stable charges (4%).", "definitions": "Q is the mass-weighted distance along the straight line from the higher charge's minimum (x = 0) to the lower's (x = 1). A charge's relaxation energy is its energy at the other's structure above its own minimum. Its phonon energy is from the cell's curvature along Q about that minimum, and its Huang–Rhys factor counts the phonons in its relaxation. A barrier on the curves is the least classical energy at which the two states meet, with the carrier at its band's edge. Tunnelling or a crossing off the line can make a real activation energy far lower, and a repulsive centre's field adds to it. Marcus's is (released − λ)²/4λ, for the mean relaxation energy λ, where the two are within twofold. A capture is inverted if it releases more than the final charge's relaxation energy. Light's energies are vertical ones, between the level and that band's edge. They're given where they lie in the gap and both charges keep the carrier on the defect, and don't show that it glows. A width is at half height, for a Gaussian. It takes one vibration along the line for all those in the cell, and so is narrower than they would give wherever soft and stiff ones both take part. A cross-section is for direct capture by many phonons alone, into one final structure, and is the coefficient over √(3kT/m), with the density-of-states mass. It leaves out capture through excited or hydrogen-like states, other vibrations, Auger capture and light, so a real one can be far larger. The carrier is taken to be in its band, though many oxides trap holes by themselves. A host's atom between the sites, with an empty site beside it, has sometimes just swung aside by about 1 Å, with its bonds whole. A small v is a vacancy.", "part_of_each_relaxation_energy_from_ions_beyond_the_cell_eV": 0.14, "states": [{"charge": 1, "net_spin_μB": 0}, {"charge": 0, "net_spin_μB": 1}], "electron_capture": {"reaction": "v_Ga(+1) + e⁻ → v_Ga(0)", "centre": "attractive", "barrier_rests_on_an_extended_curve_in": "HSE06, DD-r²SCAN and HISS", "no_cross_section": "No usable electron–phonon coupling was obtained."}, "hole_capture": {"reaction": "v_Ga(0) + h⁺ → v_Ga(+1)", "centre": "neutral", "barrier_rests_on_an_extended_curve_in": "HSE06 and DD-r²SCAN", "no_cross_section": "No usable electron–phonon coupling was obtained."}, "agreement_between_methods": {"the_level_lies": {"in the gap's lower half": "HSE06, DD-r²SCAN, HISS and r²SCAN"}, "the_electron's_capture_is": {"inverted": "HSE06, DD-r²SCAN, HISS and r²SCAN"}, "the_hole's_capture_is": {"inverted": "HSE06, DD-r²SCAN and HISS", "not inverted": "r²SCAN"}, "range_of_λ_among_the_hybrids_as_percent_of_its_mean": 29}, "host_crystal": {"primitive_cell_Å": ["3.1839 0.0000 0.0000", "-1.5920 2.7574 0.0000", "0.0000 0.0000 5.1846"], "supercell_matrix": [[3, -1, 1], [-2, -3, 2], [1, -2, -2]], "nearest_image_Å": 12.6}, "run_times": ["HSE06 relaxation and search for lower electronic states in our DFT code, 4 runs (155 atoms): 24 to 46 s each on one H200.", "HSE06 in our DFT code: both charges' relaxations, the points of both curves, and the searches for lower electronic states (155 atoms): 188 s on one H200.", "HSE06 relaxation of the perfect supercell, and band edges in the primitive cell, in our DFT code (156 atoms): 19 s on one H200.", "HSE06 electron–phonon couplings with the band edges in our DFT code (155 atoms): 76 s on one H200.", "DD-r²SCAN in our DFT code: both charges' relaxations, the points of both curves, and the searches for lower electronic states (155 atoms): 274 s on one H200.", "DD-r²SCAN relaxation of the perfect supercell, and band edges in the primitive cell, in our DFT code (156 atoms): 17 s on one H200.", "HISS in our DFT code: both charges' relaxations, the points of both curves, and the searches for lower electronic states (155 atoms): 250 s on one H200.", "HISS relaxation of the perfect supercell, and band edges in the primitive cell, in our DFT code (156 atoms): 28 s on one H200.", "r²SCAN in our DFT code: both charges' relaxations, the points of both curves, and the searches for lower electronic states (155 atoms): 742 s on 32 vCPUs (AMD EPYC).", "r²SCAN relaxation of the perfect supercell, and band edges in the primitive cell, in our DFT code (156 atoms): 12 s on one H200."]}